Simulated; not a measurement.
{"material": "amorphous Hf₅₂Nb₂₂Ti₁₅Al₁₁ oxide", "family": "amorphous high-κ oxides", "design": {"base": "Hf", "second": "Nb", "second_percent": 22, "third": "Al", "third_percent": 11, "fourth": "Ti", "fourth_percent": 15, "nitrogen": 0}, "nominal_atomic_percent": {"Al": 3.6, "Hf": 17.02, "Nb": 7.2, "O": 67.27, "Ti": 4.91}, "method": "One cell of this glass, which learned potentials quenched from the melt and DFT then relaxed. One cell's values scatter about the glass's. Springs kept the hot anions from pairing. So fast a quench leaves more disorder than a real glass has, and the composition may really crystallise or unmix. VASP then calculated the cells in r²SCAN+rVV10 at one k-point, without spin. A cell counts as relaxed if no force is over 0.15 eV/Å. A learned potential proposes how the ions follow a strain or a field, and directions in which it slides are pinned. That can leave one cell's modulus a fifth too high. The moduli are Voigt's averages, an upper bound. Neighbours are counted within 1.32 times the cation's usual distance to its three nearest anions, and their means are over the cations. The mean bond length averages each kind of bond's median. The formation energy is from the elements' crystals and molecules, whose runs had their own cutoff and k-meshes, with no correction. The electrons' responses are plain r²SCAN's. The spectrum is of independent electrons on a finer mesh, with the empty bands raised by HSE06's shift. Tauc's line is fitted where α is 30,000 to 200,000 per cm, and no gap is given where it ends well below the cells' lowest transitions. The index is at 633 nm, from ε∞ in a finite field, with that spectrum's dispersion.", "check_against_measurements": {"summary": "Against measurements on dense films and bulk glasses of oxides and oxynitrides, this method's mean error, and its root-mean-square error in a change, were: density 1% low and 5% (45 cases); Young's modulus 18% low and 21% (29 cases); index 1% high and 3% (34 cases); dielectric constant κ 3% low and 37% (76 cases); Tauc gap 13% low and 23% (31 cases, and 1 with no value). Over amorphous materials of all sorts, they were 1% high and 2% for 50 bond lengths, and 1% high and 13% for 53 coordination numbers. No formation energy or thermal conductivity was compared.", "properties": {"density": {"bar": "met", "least_change_taken_as_resolved": "12%"}, "Young's modulus": {"bar": "missed, with an error in a change of 21% (23% among films), against a bar of 11% and 64% for predicting no change", "least_change_taken_as_resolved": "26%"}, "refractive index": {"bar": "missed, with an error in a change of 4.1% among films, against a bar of 3.5% and 19% for predicting no change", "least_change_taken_as_resolved": "7%"}, "dielectric constant κ": {"bar": "missed, with an error in a change of 37% (45% among films), against a bar of 15% and 90% for predicting no change", "least_change_taken_as_resolved": "57%"}, "Tauc gap": {"bar": "missed, with an error in a change of 23%, against a bar of 9% and 39% for predicting no change", "least_change_taken_as_resolved": "26%"}, "mean bond length": {"bar": "missed, with an error in a change of 2.7% among films, against a bar of 2% and 22% for predicting no change", "least_change_taken_as_resolved": "4%"}, "mean coordination number": {"bar": "missed, with an error in a change of 13% (15% among films), against a bar of 10% and 69% for predicting no change", "least_change_taken_as_resolved": "17%"}}}, "atoms_in_the_cell": {"Al": 3, "Hf": 17, "Nb": 7, "O": 66, "Ti": 5}, "density_g_per_cm3": 6.974, "youngs_modulus_gpa": 115.94, "mean_coordination": 6.0, "mean_bond_length_angstrom": 2.043, "formation_energy_ev_per_atom": -3.393, "static_dielectric_constant": 19.004, "refractive_index": 2.132, "tauc_gap_ev": 4.392, "bulk_modulus_gpa": 115.002, "shear_modulus_gpa": 43.522, "electronic_dielectric_constant": 4.373, "hse06_gap_between_levels_at_gamma_ev": 4.274, "failures": [], "structure_from_the_learned_potential": {"cubic_cell_side_angstrom": 10.659, "positions_angstrom": {"Al": [[1.311, 1.841, 9.067], [2.664, 3.895, 0.526], [10.137, 2.316, 3.013]], "Hf": [[2.024, 8.639, 2.906], [4.759, 0.239, 3.689], [2.13, 10.277, 6.195], [6.802, 8.431, 5.4], [4.571, 5.147, 6.254], [4.315, 1.59, 9.401], [0.503, 6.831, 10.518], [0.741, 4.847, 2.468], [1.34, 7.029, 7.432], [7.881, 4.833, 2.889], [9.412, 7.621, 2.699], [2.668, 9.436, 9.456], [7.424, 2.459, 5.387], [4.447, 3.978, 3.134], [9.194, 6.003, 5.694], [10.079, 9.864, 10.195], [7.648, 6.884, 10.462]], "Nb": [[4.192, 6.282, 9.111], [9.634, 10.431, 4.274], [5.948, 9.036, 8.967], [7.227, 10.093, 1.32], [0.749, 3.306, 5.92], [7.917, 1.365, 8.998], [9.786, 4.372, 8.818]], "O": [[8.818, 1.564, 3.982], [3.131, 0.438, 0.072], [1.249, 9.239, 0.427], [4.42, 3.273, 1.062], [1.895, 0.4, 8.246], [1.759, 2.512, 1.474], [6.719, 10.616, 9.787], [2.292, 8.732, 4.812], [8.667, 0.357, 0.507], [7.416, 1.889, 7.33], [8.072, 6.455, 1.765], [0.101, 0.721, 2.632], [0.475, 0.977, 10.39], [2.937, 3.888, 6.068], [0.001, 8.971, 3.512], [7.966, 4.433, 4.837], [2.368, 8.785, 7.491], [0.577, 5.662, 8.675], [5.837, 5.614, 2.906], [8.021, 7.323, 6.839], [5.823, 0.434, 1.892], [8.087, 8.519, 9.094], [9.532, 3.731, 2.151], [5.115, 4.92, 8.168], [9.312, 5.797, 10.091], [9.946, 5.822, 3.673], [8.838, 2.869, 9.674], [0.743, 6.937, 1.979], [6.122, 7.007, 9.085], [5.582, 6.815, 5.533], [3.238, 6.316, 7.342], [8.509, 9.671, 5.724], [2.822, 10.456, 2.647], [10.61, 8.387, 8.768], [1.921, 1.742, 5.999], [0.218, 10.624, 5.547], [2.686, 2.819, 9.656], [5.501, 3.525, 5.337], [8.221, 9.497, 2.859], [5.479, 8.886, 3.917], [10.378, 7.675, 6.353], [2.728, 4.623, 2.304], [0.687, 3.309, 3.94], [3.599, 5.3, 10.47], [9.488, 8.176, 0.633], [4.456, 2.093, 7.501], [0.442, 3.059, 8.129], [3.973, 2.161, 3.793], [6.193, 2.306, 9.855], [0.51, 5.245, 6.105], [4.312, 8.24, 9.776], [6.34, 0.977, 4.69], [3.592, 7.544, 2.46], [3.892, 0.238, 5.546], [4.435, 10.358, 8.719], [0.965, 4.858, 0.445], [6.148, 9.184, 7.162], [3.772, 5.58, 4.34], [9.695, 2.766, 5.967], [2.167, 7.3, 9.493], [9.216, 0.065, 8.447], [6.719, 5.04, 0.131], [6.695, 3.259, 2.401], [6.573, 8.5, 0.624], [8.121, 7.243, 4.322], [8.754, 4.847, 7.445]], "Ti": [[3.82, 2.241, 5.851], [1.697, 0.787, 1.316], [4.804, 6.954, 3.654], [6.168, 3.472, 0.623], [9.098, 8.669, 7.449]]}}, "structure_relaxed_by_dft": {"cubic_cell_side_angstrom": 10.641, "positions_angstrom": {"Al": [[1.322, 1.851, 9.051], [2.669, 3.901, 0.539], [10.103, 2.305, 2.97]], "Hf": [[2.0, 8.623, 2.875], [4.739, 0.231, 3.665], [2.121, 10.255, 6.173], [6.784, 8.408, 5.373], [4.563, 5.151, 6.257], [4.288, 1.6, 9.345], [0.51, 6.844, 10.493], [0.739, 4.827, 2.451], [1.34, 7.009, 7.398], [7.847, 4.845, 2.877], [9.406, 7.608, 2.697], [2.684, 9.417, 9.442], [7.405, 2.465, 5.357], [4.462, 3.977, 3.15], [9.185, 5.983, 5.68], [10.057, 9.846, 10.18], [7.631, 6.855, 10.468]], "Nb": [[4.159, 6.275, 9.117], [9.598, 10.412, 4.269], [5.958, 9.003, 8.959], [7.213, 10.079, 1.312], [0.748, 3.296, 5.897], [7.898, 1.363, 8.974], [9.783, 4.367, 8.832]], "O": [[8.798, 1.562, 3.957], [3.112, 0.456, 0.076], [1.251, 9.19, 0.431], [4.422, 3.269, 1.076], [1.988, 0.447, 8.23], [1.709, 2.545, 1.47], [6.742, 10.584, 9.78], [2.292, 8.699, 4.791], [8.667, 0.369, 0.525], [7.396, 1.868, 7.299], [8.037, 6.485, 1.781], [0.104, 0.71, 2.61], [0.492, 0.959, 10.352], [2.932, 3.876, 6.05], [0.0, 8.968, 3.513], [7.942, 4.442, 4.827], [2.336, 8.784, 7.494], [0.584, 5.659, 8.656], [5.807, 5.629, 2.898], [8.012, 7.298, 6.824], [5.824, 0.468, 1.873], [8.079, 8.495, 9.09], [9.487, 3.724, 2.124], [5.085, 4.899, 8.174], [9.31, 5.803, 10.096], [9.925, 5.799, 3.656], [8.805, 2.868, 9.666], [0.746, 6.927, 1.981], [6.114, 6.964, 9.088], [5.581, 6.796, 5.515], [3.252, 6.343, 7.306], [8.481, 9.653, 5.716], [2.82, 10.439, 2.636], [10.596, 8.354, 8.773], [1.913, 1.732, 5.963], [0.206, 10.608, 5.547], [2.681, 2.847, 9.647], [5.482, 3.538, 5.288], [8.193, 9.476, 2.864], [5.456, 8.88, 3.901], [10.358, 7.676, 6.333], [2.725, 4.61, 2.318], [0.662, 3.289, 3.919], [3.614, 5.304, 10.5], [9.475, 8.168, 0.642], [4.481, 2.09, 7.458], [0.442, 3.054, 8.109], [3.954, 2.148, 3.772], [6.16, 2.279, 9.838], [0.527, 5.243, 6.074], [4.319, 8.221, 9.781], [6.313, 0.976, 4.68], [3.57, 7.534, 2.419], [3.881, 0.23, 5.518], [4.461, 10.331, 8.735], [0.974, 4.854, 0.427], [6.146, 9.145, 7.151], [3.743, 5.581, 4.345], [9.669, 2.763, 5.944], [2.188, 7.275, 9.462], [9.21, 0.067, 8.431], [6.762, 4.97, 0.213], [6.641, 3.243, 2.488], [6.557, 8.48, 0.624], [8.115, 7.222, 4.318], [8.765, 4.837, 7.449]], "Ti": [[3.815, 2.232, 5.812], [1.701, 0.812, 1.319], [4.753, 6.952, 3.641], [6.18, 3.396, 0.671], [9.084, 8.643, 7.436]]}}, "run_times": ["melt and quench on the learned potential PET-MAD-S 1.6 (with VASP's single points, to correct its pressure), 6 runs (97 to 104 atoms): 6,238 to 10,594 s each on 4 vCPUs (AMD EPYC).", "r²SCAN+rVV10 relaxation in VASP, 6 runs (97 to 104 atoms): 543 to 2,341 s each on 16 vCPUs (AMD EPYC, Intel Xeon).", "r²SCAN response to a field in VASP, 4 runs (97 to 104 atoms): 1,676 to 3,125 s each on 16 vCPUs (AMD EPYC).", "r²SCAN+rVV10 force constants in VASP, 4 runs (97 to 104 atoms): 901 to 1,323 s each on 16 vCPUs (AMD EPYC).", "r²SCAN+rVV10 elastic constants in VASP, 6 runs (97 to 104 atoms): 1,138 to 1,976 s each on 16 vCPUs (AMD EPYC).", "HSE06 levels in VASP, 4 runs (97 to 104 atoms): 207 to 356 s each on 16 vCPUs (AMD EPYC).", "r²SCAN optical spectrum in VASP, 4 runs (97 to 104 atoms): 795 to 963 s each on 16 vCPUs (AMD EPYC)."]}